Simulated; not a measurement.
{"material": "amorphous Si₇₉Al₁₂Zr₉ oxynitride with 66% N", "nominal_atomic_percent": {"Al": 4.88, "N": 39.16, "O": 20.17, "Si": 32.13, "Zr": 3.66}, "how_its_cells_were_made": "The learned potential PET-MAD-S 1.6 cooled 6 melts of about 100 atoms (starting temperature 3900 to 4300 K) at 86 to 94 K/ps, with its pressure corrected to DFT's, to 45% of their starting temperature, and then to 300 K in a few ps. VASP, in r²SCAN+rVV10 without spin, then relaxed each glass's atoms and volume at 0 K. Springs kept the hot anions from pairing. So fast a quench leaves more disorder than a real glass has, and the composition may really crystallise or unmix.", "cell": "Number 2 of 6. One cell's values scatter about the glass's.", "atoms_in_the_cell": {"Al": 5, "N": 39, "O": 19, "Si": 32, "Zr": 3}, "structure": {"method": "A learned potential's quench, last relaxed in r²SCAN+rVV10 by our DFT code.", "cubic_cell_side_angstrom": 10.349, "positions_angstrom": {"Al": [[9.18, 3.46, 8.36], [1.6, 2.37, 9.56], [3.16, 4.79, 8.16], [1.46, 8.12, 1.03], [6.94, 9.37, 2.18]], "N": [[0.02, 8.1, 10.11], [6.07, 5.38, 2.49], [2.48, 6.92, 2.99], [8.29, 1.27, 10.01], [9.59, 4.47, 6.76], [4.77, 4.47, 7.21], [2.88, 6.56, 8.44], [0.61, 7.81, 7.28], [8.38, 4.2, 4.05], [5.71, 8.3, 1.38], [3.73, 1.28, 2.78], [0.1, 3.45, 10.0], [7.52, 4.32, 8.65], [1.11, 9.78, 1.88], [2.76, 8.74, 10.28], [9.37, 9.79, 8.4], [8.5, 8.88, 1.35], [0.45, 8.54, 4.34], [1.22, 0.62, 9.05], [3.43, 4.24, 2.25], [2.2, 4.62, 6.57], [8.32, 7.11, 8.22], [4.18, 5.47, 4.62], [1.33, 1.09, 3.97], [3.46, 2.69, 5.12], [9.07, 5.85, 0.27], [5.65, 3.16, 3.63], [5.61, 0.6, 5.13], [1.59, 5.94, 0.57], [0.33, 5.74, 4.51], [6.63, 6.59, 10.22], [1.88, 2.04, 1.22], [9.53, 1.43, 1.89], [6.16, 8.35, 6.39], [7.08, 3.09, 6.26], [6.7, 9.6, 9.18], [3.08, 9.24, 7.57], [3.06, 3.27, 9.15], [0.13, 4.15, 2.1]], "O": [[7.13, 0.61, 7.2], [3.96, 0.65, 9.2], [4.1, 6.36, 0.73], [10.33, 7.11, 2.19], [2.65, 7.32, 5.72], [6.83, 0.75, 2.01], [7.3, 5.84, 6.0], [8.37, 1.12, 4.73], [1.38, 1.7, 6.71], [0.66, 3.4, 4.78], [8.71, 8.1, 5.85], [7.08, 8.98, 3.85], [10.29, 10.19, 6.09], [7.57, 3.26, 1.56], [4.73, 2.45, 0.63], [5.69, 2.35, 8.5], [9.4, 1.85, 7.73], [4.53, 8.36, 4.22], [4.94, 8.01, 9.06]], "Si": [[10.05, 4.36, 3.69], [7.55, 7.32, 6.65], [8.12, 4.42, 5.8], [9.28, 7.45, 0.94], [0.18, 5.01, 0.56], [6.24, 8.29, 10.08], [0.2, 0.72, 7.51], [4.36, 2.25, 9.41], [4.75, 4.59, 3.31], [7.07, 3.95, 2.93], [7.16, 1.43, 5.75], [5.78, 6.58, 1.33], [0.22, 2.65, 1.35], [2.35, 7.71, 7.27], [1.79, 2.15, 5.21], [7.92, 0.33, 8.65], [10.25, 8.55, 5.91], [0.69, 4.77, 5.95], [7.88, 1.68, 1.24], [2.08, 0.68, 2.49], [3.56, 7.39, 9.7], [3.56, 7.07, 4.42], [2.77, 5.72, 1.69], [6.21, 3.68, 7.67], [3.74, 4.29, 5.85], [3.51, 2.61, 1.68], [2.64, 9.96, 9.06], [4.66, 1.79, 4.18], [0.81, 7.1, 3.62], [5.86, 9.12, 4.86], [9.75, 8.09, 8.51], [7.85, 5.84, 9.35]], "Zr": [[9.91, 0.08, 3.76], [5.25, 9.68, 7.68], [9.88, 10.2, 0.28]]}}, "density": {"method": "The volume that VASP's r²SCAN+rVV10 gave after the learned potential's quench.", "known_error": "It was 4% from the measured density (root mean square) in 45 oxide glasses and dense films.", "g_per_cm3": 3.23}, "thermal_conductivity": {"method": "Calculated by the harmonic theory of Allen and Feldman, in r²SCAN+rVV10 without spin, by our plane-wave PAW DFT code. That relaxed the cell's atoms again at its volume, to 0.003 eV/Å, and found its force constants by perturbation theory, at 500 eV and Γ. They were interpolated to 4×4×4 wavevectors, with the long-ranged forces of the Born charges. A mode's diffusivity sums its couplings to the others by the heat flux, and we gave that sum's delta function a Gaussian's standard deviation of 1.7 meV, which is four spacings of the lower half of the modes. The modes have Bose–Einstein statistics, and the structure is frozen at every temperature. Anharmonicity, the long free paths of sound waves, any electrons' heat and a film's interfaces are left out.", "known_error": "It usually reads low, and it failed its check on films. For about 55 bulk oxide glasses at room temperature, it gave a median 0.8 of the measured value, and 0.65 to 1.1 for eight in ten. About a quarter of those were measured as diffusivities, which we multiplied by our own heat capacities. For 19 oxide and nitride films the median was 0.8 too, but that range was 0.5 to 1.6, and it predicted the changes between one laboratory's films no better than assuming none. In–Zn and In–Ga–Zn oxides read 0.45 to 0.75, and no oxide of Hf or Zr could be checked. Other temperatures are nearly unchecked, and the cold values can be much lower still, as Si₃N₄'s was at 100 K.", "cautions": ["Some of these results are doubtful; see the notes after them."], "at_300_k_w_per_m_k": 1.22, "along_x_y_and_z_at_300_k_w_per_m_k": [1.26, 1.2, 1.19], "by_temperature_w_per_m_k": {"100 K": 0.454, "150 K": 0.727, "200 K": 0.938, "250 K": 1.1, "300 K": 1.22, "400 K": 1.38, "500 K": 1.47, "600 K": 1.53}, "notes_on_the_results": {"cautions": ["In this cell, halving or doubling the Gaussian changes the value at 100 K by 15%."]}}, "dielectric_response": {"method": "Perturbation theory in r²SCAN+rVV10 by our DFT code, on a shifted 2×2×2 mesh, with the ions' part from the harmonic modes at Γ. One soft mode can dominate that part in a cell.", "known_error": "These weren't themselves checked against measurements. In 356 oxide cells both constants were a median 2% above those of a method in VASP, whose static constant erred by about 25% against measured oxides. That one was 1.6 to 1.8 times too high for five of nine films with much La or Zr, and only 0.4 to 0.6 of the four highest measured constants, those of Nb₂O₅, SrTa₂O₆, LaLuO₃ and a bismuth borate.", "electronic_dielectric_constant": 3.84, "static_dielectric_constant": 8.93, "mean_born_charges_e": {"Al": 2.79, "N": -2.4, "O": -2.06, "Si": 3.31, "Zr": 4.28}}, "run_times": ["r²SCAN+rVV10 relaxation, perturbation theory with a field and Allen–Feldman sums in our DFT code (98 atoms): 359 s on 16 vCPUs (AMD EPYC)."]}